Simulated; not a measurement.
{"formula": "La2Mn3CuGe4", "space_group": "P-4m2", "property": "magnetic ground state among collinear orders", "method": {"name": "r²SCAN", "program": "dft", "known_error": "On metals of V to Ni other than oxides and halides in our tests, it told rightly whether a magnet has a net moment or is an antiferromagnet in 82 of 96, made strong magnets' net moments 14% too large on average, and gave moments to 13 of 22 that have no magnetic order. Its competing phases and elements may have used any of our builds. Put on one zero, their energies agreed within 0.13 meV per atom in nine of ten, but about one magnetic run in fifty ended in another state."}, "notes": ["The moments are spins alone, and a site's is that within a sphere whose radius is about 0.4 of its atom's shortest bond.", "A label such as Mn1 counts that element's sites, in the structure's order.", "Plain r²SCAN's moments in the antiferromagnetic metals that we tested were about right where the measured ones are large, but 1 to 2 μB too high where those are about 2 μB or less. Plain r²SCAN also gives moments, small or large, to many metals that have no magnetic order."], "caution": "Some of these results are doubtful; see the notes after them.", "values": {"magnetic_order": "antiferromagnetic", "kind_of_order_is_decided_in_this_method": false, "net_moment_μB_per_formula_unit": 0.0, "site_moments_μB": {"La": [0.04, -0.04, 0.0], "Mn1": [3.74, -3.74], "Mn2": [3.72, -3.72], "Mn3": [3.65, -3.65], "Ge1": [0.07, -0.07]}, "list_of_orders": [{"order": "the ground state's order (spins opposed in all of the Mn1–Mn2 pairs at 2.99 Å and half of the Mn2–Mn3 pairs at 5.45 Å)", "energy_meV_per_magnetic_atom": -26}, {"order": "spins opposed in all of the Mn1–Mn2 pairs at 2.99 Å and all of the Mn2–Mn3 pairs at 5.45 Å", "energy_meV_per_magnetic_atom": -23}, {"order": "spins opposed in all of the Mn1–Mn2 pairs at 2.99 Å and none of the Mn2–Mn3 pairs at 5.45 Å", "energy_meV_per_magnetic_atom": -18.0}, {"order": "parallel spins", "energy_meV_per_magnetic_atom": 0}]}, "structure": {"cell": {"a": 4.229, "c": 10.821}, "sites": [["La", "2g", 0, 0.5, 0.2557], ["Mn", "1a", 0, 0, 0], ["Mn", "1b", 0.5, 0.5, 0], ["Mn", "1c", 0.5, 0.5, 0.5], ["Cu", "1d", 0, 0, 0.5], ["Ge", "2g", 0, 0.5, 0.6233], ["Ge", "2g", 0, 0.5, 0.8665]], "relaxed_in": "r²SCAN", "starting_structure": "a calculated one from the Materials Project"}, "ground_state": {"method": "r²SCAN", "program": "dft", "energy_above_hull_meV_per_atom": 15}, "notes_on_the_results": {"notes": ["By their coarse meshes of k-points, the list's energies can be several meV off.", "The magnetic order is undecided, since the lowest states are too close to rank with confidence. One of them has a net moment of 3.6 μB per formula unit, and the values are for another. Spins are opposed in all of the Mn1–Mn2 pairs at 2.99 Å and in none of the Mn1–Mn1 pairs at 4.23 Å.", "This is the lowest state found from 13 collinear starts. The list's distances and energies, per Mn, are from rougher runs with fewer k-points, on the structure relaxed from parallel spins. With the two compared states relaxed and with the full k-points, this state lies 34 meV per Mn below parallel spins. The list leaves out further states, from +35 up.", "In its magnetic order, a distortion shifts atoms by up to 0.04 Å, which is averaged out in the structure that is given."]}}